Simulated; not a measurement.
{"formula": "Na5AcO4", "space_group": "C2/m", "property": "refractive index and optical absorption", "method": {"name": "r²SCAN by independent particles, moved to HSE06's gap, without excitons, local fields, phonons or spin–orbit coupling", "program": "dft", "known_error": "In our tests on 54 crystals with direct gaps over 1.2 eV, it missed the refractive index measured below the gap by 3% on average, while Abbe numbers were about a quarter too high, and absorption near the edge was often only half the measured."}, "notes": ["The onsets share the error of HSE06's gap. In our tests on 150 semiconductors to which it gave 1 to 4 eV, HSE06 missed the measured gap by 0.3 eV on average, and was up to about 1 eV too narrow in ionic ones.", "The remaining notes are on the crystal's structure and ground state.", "The gap in r²SCAN is typically 20 to 30% too narrow, by our tests."], "structure": {"cell": {"a": 12.507, "b": 3.743, "c": 6.409, "beta": 102.06}, "sites": [["Na", "2a", 0, 0, 0], ["Na", "4i", 0.2648, 0, 0.3367], ["Na", "4i", 0.3329, 0, 0.9634], ["Ac", "2c", 0, 0, 0.5], ["O", "4i", 0.1467, 0, 0.8297], ["O", "4i", 0.3968, 0, 0.6568]], "relaxed_in": "r²SCAN", "starting_structure": "a calculated one from the Alexandria database"}, "values": {"refractive_index_at_long_wavelengths": 1.75, "electronic_permittivity": 3.08, "refractive_index_at_589_nm": 1.79, "refractive_index_at_589_nm_by_polarisation": {"at 24° from a": 1.77, "along b": 1.81, "at 36° from c": 1.81}, "birefringence_at_long_wavelengths": 0.04, "birefringence_at_589_nm": 0.046, "abbe_number": 26, "onset_of_direct_absorption_at_1_per_μm_eV": 3.93, "onset_above_band_gap_eV": 0.4, "onset_of_direct_absorption_at_10_per_μm_eV": 4.76, "direct_absorption_at_589_nm_per_μm": 0, "efficiency_of_an_ideal_solar_cell_0.5_μm_thick_by_direct_absorption_percent": 0.5}, "ground_state": {"method": "r²SCAN", "program": "dft", "energy_above_hull_meV_per_atom": 63, "magnetic_order": "none"}, "notes_on_the_results": {"notes": ["Every transition is moved up by 0.83 eV, which makes the least direct gap 3.54 eV, as in HSE06. That is also its band gap, to within 0.02 eV.", "The transition across r²SCAN's least direct gap, at Γ, is weak: its Kane energy 2|p|²/m is 0.63 eV, as a mean over polarisations. The first transition at that point whose mean Kane energy is 1 eV or more lies 0.60 eV higher.", "Direct absorption that is under 1 per μm, but can still matter in a thick piece, begins at the least direct gap of 3.54 eV.", "Some polarisation reaches 1 per μm at 3.58 eV, and at 4.23 eV all of them do, a spread of 0.66 eV. The first polarisation lies at 45° from c and the last at 38° from c, 83° apart.", "Up to 11 eV, the mean ε₂, smoothed by 0.1 eV, has peaks of 4.9 at 7.9 eV and 2.8 at 10.4 eV.", "Spin–orbit coupling, which is left out, narrows the band gap by 0.07 eV, but hardly changes the least direct one."]}, "run_times": {"this_property": ["HSE06 single point with band energies (10 atoms, 72 k-points, bands at 4 k-points): 20 s on 16 vCPUs (Intel Xeon).", "r²SCAN single point with independent-particle optics, 2 runs (10 atoms, 128 k-points): 33 s (1 k-point for the optics, 29 empty bands) and 15 min (44 empty bands, k·p interpolation between the k-points) on 4 vCPUs (Intel Xeon).", "Together these used 66 vCPU-minutes."]}}